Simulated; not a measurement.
{"material": "Pm-3n W(100) on Fm-3m Al(100)", "family": "joints between two conductors", "design": {"substrate": "Al", "film": "W Pm-3n", "fit": 1}, "method": "One abrupt interface between two stoichiometric slabs in vacuum, at 0 K, with the film strained to the substrate. Indices are on the axes of each space group's standard setting. Each crystal was relaxed beforehand in r²SCAN+rVV10 in VASP. The learned potential PET-MAD ranked its faces and endings, and with D3 chose the arrangement, and but for magnetic metals and some other magnets set the film's thinning and inner displacements and each slab's far face, which DFT holds as they are. r²SCAN+rVV10 in our DFT code (PAW, 480 eV, dipole correction) relaxed up to 6 Å on each side of the interface, and the same atoms of each slab alone, for up to three pairs of endings. The values are those of the pair with the highest work of separation less the cost of its two cuts, which is the potential's less what the bare slabs gain in DFT.", "check_against_measurements": {"summary": "The works were compared with published values for 30 pairs. The 6 pairs of solid elements, whose values rest on estimated surface energies, were 0.27 J/m² off (root mean square), but the 24 of a metal on a carbide, nitride or boride, mostly measured as liquid drops and then raised by 28% (the median by which the solid metals' calculated surface energies exceed their liquids' measured surface tensions), were 1.3 J/m² too high on average, and their differences hardly beat predicting none (1.15 against 1.26 J/m²). The work functions of 41 faces, nearly all of elements, were 0.31 eV off, and 0.11 eV too low on average. Works between other compounds, and the distance, are unchecked. About a fifth of the library was added after this comparison: most of its magnets, ordered alloys and semimetals, every crystal of over 24 atoms, and those with Pr, Nd or a noble gas.", "properties": {"work of separation": {"bar": "missed, with an error in a change of 1.18 J/m², against a bar of 0.45 and 1.44 for predicting no change", "least_change_taken_as_resolved": "1.45 J/m²"}, "contact potential": {"bar": "missed, with an error in a change of 0.41 eV, against a bar of 0.30 and 0.82 for predicting no change", "least_change_taken_as_resolved": "0.45 eV"}}}, "warnings": ["Nothing tests how far the two crystals would react in time, or whether this interface could be grown. Other faces, endings or oxygen contents can give very different values."], "caution": "Some of these results are doubtful; see the notes after them.", "substrate": {"formula": "Al", "space_group": "Fm-3m", "lattice_lengths_A": [3.978, 3.978, 3.978], "face": "(100)", "cells_in_the_ending": 1, "outer_planes_before_relaxing": "Al, Al at 2.0 Å", "bare_work_function_eV": 4.34}, "film": {"formula": "W", "space_group": "Pm-3n", "lattice_lengths_A": [5.037, 5.037, 5.037], "face": "(100)", "cells_in_the_ending": 1, "outer_planes_before_relaxing": "W, W₃ at 1.3 Å, W at 2.5 Å", "note": "The lattice lengths are the unstrained crystal's, and the bare levels the strained film's.", "bare_work_function_eV": 4.43}, "fit": "4 cells of W(100) on 13 of Al(100), with [001] along [015], in 102.8 Å² and 158 atoms; the film is strained by +0.7% and +0.7% in the plane and −0.2% along its normal", "values": {"work_of_separation_J_per_m2": 4.48, "shortest_distance_across_A": 2.46, "contact_potential_eV": 0.08}, "standard_errors": {}, "definitions": {"work_of_separation_J_per_m2": "The energy to part the interface into two relaxed slabs, with the film still strained.", "shortest_distance_across_A": "The shortest distance between an atom of the substrate and one of the film.", "contact_potential_eV": "The film's work function less the substrate's, on the bare faces that join."}, "search": ["the learned potential PET-MAD, with D3's dispersion, relaxed 32 placings of 2 pairs of endings, and has a work of separation of 4.71 J/m² for this one", "W ends, before relaxing and in one cell of its face, in W, W₃ at 1.3 Å, W at 2.5 Å"], "other_endings": ["in the same DFT with W ending in W₃, W at 1.3 Å, W₃ at 2.5 Å, which ranks 0.53 J/m² behind: contact potential +0.74 eV and work of separation 3.97 J/m², with a bare work function of 5.09 eV for W and W–Al nearest across (its joined cell's furthest atom, of Al, moved 2.34 Å; less sure, for a rearranged joined cell)"], "bonding": "shortest distance across 2.46 Å (W–Al, the film's atom first); contacts within 1.17 times their covalent radii and 0.7 Å of both atoms' shortest: W–Al 59.3 per nm² at 2.46–3.28 Å", "structure": {"cell_A": [[-8.438, -5.625, 0.0], [5.625, -8.438, 0.0], [0.0, 0.0, 35.84]], "symbols": "Al Al Al Al Al Al Al Al Al Al Al Al Al Al Al Al Al Al Al Al Al Al Al Al Al Al Al Al Al Al Al Al Al Al Al Al Al Al Al Al Al Al Al Al Al Al Al Al Al Al Al Al Al Al Al Al Al Al Al Al Al Al Al Al Al Al Al Al Al Al Al Al Al Al Al Al Al Al W W W W W W W W W W W W W W W W W W W W W W W W W W W W W W W W W W W W W W W W W W W W W W W W W W W W W W W W W W W W W W W W W W W W W W W W W W W W W W W W", "substrate_atoms": 78, "positions_from_the_learned_potential_A": [[-4.22, -7.04, 6.64], [-5.63, -8.44, 8.67], [-4.22, -7.03, 10.68], [-5.6, -8.43, 12.71], [-4.07, -6.9, 14.41], [-5.64, -8.44, 15.73], [-4.22, -4.22, 6.64], [-5.63, -5.63, 8.67], [-4.22, -4.22, 10.68], [-5.66, -5.56, 12.65], [-4.35, -4.19, 14.64], [-5.82, -5.79, 16.98], [-1.41, -9.85, 6.64], [-2.82, -11.25, 8.67], [-1.41, -9.84, 10.68], [-2.75, -11.3, 12.67], [-1.43, -9.79, 14.71], [-3.0, -10.08, 17.07], [-1.41, -7.04, 6.64], [-2.82, -8.44, 8.67], [-1.41, -7.03, 10.68], [-2.73, -8.43, 12.68], [-1.29, -7.03, 15.03], [-3.4, -7.26, 16.91], [-1.41, -4.22, 6.64], [-2.82, -5.63, 8.67], [-1.41, -4.22, 10.68], [-2.76, -5.53, 12.68], [-1.49, -4.4, 14.96], [-3.66, -4.44, 17.14], [-1.41, -1.41, 6.64], [-2.82, -2.81, 8.67], [-1.41, -1.41, 10.68], [-2.86, -2.79, 12.8], [-1.36, -1.62, 14.72], [-1.64, -2.9, 17.15], [1.4, -9.85, 6.64], [-0.0, -11.25, 8.67], [1.41, -9.84, 10.68], [-0.01, -11.2, 12.75], [1.41, -9.76, 15.18], [-0.45, -11.38, 16.87], [1.4, -7.04, 6.64], [-0.0, -8.44, 8.67], [1.41, -7.03, 10.68], [0.05, -8.46, 12.82], [1.57, -6.97, 14.6], [-0.91, -8.66, 17.14], [1.4, -4.22, 6.64], [-0.0, -5.63, 8.67], [1.41, -4.22, 10.68], [-0.08, -5.73, 12.68], [1.26, -4.29, 14.32], [0.82, -4.39, 16.88], [-7.03, -7.04, 6.64], [-0.0, -2.81, 8.67], [-7.03, -7.03, 10.68], [-0.08, -2.82, 12.62], [-7.14, -6.87, 14.47], [0.5, -1.58, 17.08], [-1.41, -12.66, 6.64], [-0.0, -0.0, 8.67], [-1.41, -12.66, 10.68], [5.56, -8.41, 12.65], [-1.49, -12.64, 14.84], [3.61, -8.62, 16.89], [4.22, -7.04, 6.64], [2.81, -8.44, 8.67], [4.22, -7.03, 10.68], [2.82, -8.49, 12.78], [4.33, -7.16, 14.81], [1.17, -7.21, 17.14], [-4.22, -9.85, 6.64], [2.81, -5.63, 8.67], [-4.22, -9.84, 10.68], [2.87, -5.67, 12.62], [-4.1, -10.07, 14.54], [3.27, -5.77, 17.01], [-2.67, -3.68, 29.2], [0.15, -3.34, 29.09], [-1.25, -1.23, 29.09], [-1.26, -5.8, 28.25], [0.84, -4.39, 26.77], [-1.63, -2.99, 26.77], [-3.72, -4.39, 26.77], [-1.27, -5.8, 25.61], [-2.67, -3.69, 24.31], [0.14, -3.34, 24.31], [-1.27, -1.23, 24.31], [-1.27, -5.8, 23.04], [0.84, -4.39, 21.8], [-1.62, -2.98, 21.83], [-3.73, -4.39, 21.82], [-1.27, -5.79, 20.47], [-2.66, -3.69, 19.4], [0.13, -3.33, 19.33], [-1.25, -1.2, 19.34], [-1.28, -5.83, 17.82], [-6.88, -6.5, 29.2], [-4.07, -6.16, 29.09], [-5.47, -4.04, 29.09], [-5.48, -8.61, 28.25], [-3.38, -7.2, 26.77], [-5.85, -5.8, 26.77], [0.5, -1.57, 26.77], [-5.49, -8.61, 25.61], [-6.89, -6.5, 24.31], [-4.08, -6.15, 24.31], [-5.49, -4.04, 24.31], [-5.49, -8.61, 23.1], [-3.37, -7.2, 21.8], [-5.84, -5.8, 21.82], [0.49, -1.58, 21.82], [-5.49, -8.61, 20.63], [-6.88, -6.47, 19.36], [-4.07, -6.16, 19.33], [-5.47, -4.04, 19.32], [-5.49, -8.64, 18.18], [0.15, -7.9, 29.2], [2.96, -7.56, 29.09], [1.56, -5.45, 29.09], [1.55, -10.02, 28.25], [3.66, -8.61, 26.77], [1.19, -7.21, 26.77], [-0.91, -8.61, 26.77], [1.55, -10.02, 25.61], [0.14, -7.91, 24.31], [2.95, -7.56, 24.31], [1.54, -5.45, 24.31], [1.54, -10.02, 23.06], [3.66, -8.61, 21.8], [1.19, -7.2, 21.82], [-0.92, -8.61, 21.83], [1.55, -10.01, 20.52], [0.13, -7.9, 19.4], [2.96, -7.54, 19.32], [1.53, -5.44, 19.33], [1.56, -9.99, 17.94], [-4.07, -10.71, 29.2], [-1.26, -10.38, 29.09], [-2.66, -8.26, 29.09], [-2.67, -12.83, 28.25], [-0.56, -11.42, 26.77], [-3.03, -10.02, 26.77], [3.31, -5.79, 26.77], [-2.67, -12.83, 25.61], [-4.08, -10.72, 24.31], [-1.27, -10.37, 24.31], [-2.68, -8.26, 24.31], [-2.67, -12.83, 23.04], [-0.56, -11.42, 21.79], [-3.03, -10.02, 21.82], [3.31, -5.8, 21.82], [-2.66, -12.82, 20.45], [-4.07, -10.76, 19.36], [-1.26, -10.39, 19.33], [-2.68, -8.28, 19.33], [-2.62, -12.84, 17.82]], "relaxed_positions_A": [[-4.22, -7.04, 6.64], [-5.63, -8.44, 8.67], [-4.22, -7.03, 10.68], [-5.59, -8.42, 12.68], [-4.08, -6.88, 14.45], [-5.63, -8.44, 15.78], [-4.22, -4.22, 6.64], [-5.63, -5.63, 8.67], [-4.22, -4.22, 10.68], [-5.65, -5.57, 12.62], [-4.36, -4.15, 14.65], [-5.82, -5.8, 17.03], [-1.41, -9.85, 6.64], [-2.82, -11.25, 8.67], [-1.41, -9.84, 10.68], [-2.76, -11.29, 12.66], [-1.45, -9.77, 14.73], [-3.0, -10.09, 17.08], [-1.41, -7.04, 6.64], [-2.82, -8.44, 8.67], [-1.41, -7.03, 10.68], [-2.77, -8.42, 12.67], [-1.2, -6.99, 15.11], [-3.4, -7.29, 16.95], [-1.41, -4.22, 6.64], [-2.82, -5.63, 8.67], [-1.41, -4.22, 10.68], [-2.77, -5.54, 12.66], [-1.54, -4.38, 14.98], [-3.66, -4.47, 17.14], [-1.41, -1.41, 6.64], [-2.82, -2.81, 8.67], [-1.41, -1.41, 10.68], [-2.85, -2.79, 12.76], [-1.34, -1.61, 14.73], [-1.65, -2.9, 17.17], [1.4, -9.85, 6.64], [-0.0, -11.25, 8.67], [1.41, -9.84, 10.68], [-0.02, -11.2, 12.72], [1.4, -9.71, 15.3], [-0.44, -11.39, 16.9], [1.4, -7.04, 6.64], [-0.0, -8.44, 8.67], [1.41, -7.03, 10.68], [0.04, -8.46, 12.79], [1.59, -6.95, 14.61], [-0.91, -8.68, 17.18], [1.4, -4.22, 6.64], [-0.0, -5.63, 8.67], [1.41, -4.22, 10.68], [-0.06, -5.72, 12.67], [1.28, -4.28, 14.36], [0.8, -4.38, 16.93], [-7.03, -7.04, 6.64], [-0.0, -2.81, 8.67], [-7.03, -7.03, 10.68], [-0.04, -2.82, 12.6], [-7.11, -6.88, 14.48], [0.48, -1.57, 17.08], [-1.41, -12.66, 6.64], [-0.0, -0.0, 8.67], [-1.41, -12.66, 10.68], [5.58, -8.41, 12.65], [-1.49, -12.64, 14.88], [3.6, -8.61, 16.93], [4.22, -7.04, 6.64], [2.81, -8.44, 8.67], [4.22, -7.03, 10.68], [2.83, -8.48, 12.75], [4.34, -7.17, 14.86], [1.16, -7.21, 17.16], [-4.22, -9.85, 6.64], [2.81, -5.63, 8.67], [-4.22, -9.84, 10.68], [2.85, -5.65, 12.58], [-4.13, -10.08, 14.55], [3.25, -5.76, 17.05], [-2.67, -3.69, 29.23], [0.15, -3.35, 29.12], [-1.26, -1.23, 29.12], [-1.26, -5.81, 28.28], [0.84, -4.4, 26.8], [-1.63, -3.0, 26.8], [-3.72, -4.39, 26.8], [-1.27, -5.8, 25.64], [-2.67, -3.69, 24.34], [0.14, -3.34, 24.34], [-1.27, -1.23, 24.34], [-1.27, -5.8, 23.08], [0.83, -4.4, 21.83], [-1.62, -2.99, 21.84], [-3.73, -4.4, 21.84], [-1.28, -5.8, 20.52], [-2.67, -3.69, 19.41], [0.12, -3.33, 19.36], [-1.27, -1.21, 19.35], [-1.27, -5.85, 17.9], [-6.89, -6.5, 29.23], [-4.07, -6.16, 29.12], [-5.47, -4.05, 29.12], [-5.48, -8.62, 28.28], [-3.38, -7.21, 26.8], [-5.85, -5.81, 26.8], [0.5, -1.58, 26.8], [-5.49, -8.62, 25.64], [-6.89, -6.51, 24.34], [-4.08, -6.16, 24.34], [-5.49, -4.04, 24.34], [-5.49, -8.62, 23.14], [-3.37, -7.21, 21.83], [-5.84, -5.8, 21.83], [0.49, -1.58, 21.84], [-5.49, -8.62, 20.66], [-6.89, -6.49, 19.37], [-4.07, -6.17, 19.35], [-5.47, -4.06, 19.33], [-5.49, -8.64, 18.22], [0.15, -7.91, 29.23], [2.96, -7.57, 29.12], [1.56, -5.45, 29.12], [1.55, -10.02, 28.28], [3.66, -8.61, 26.8], [1.18, -7.22, 26.8], [-0.91, -8.61, 26.8], [1.55, -10.02, 25.64], [0.14, -7.91, 24.34], [2.95, -7.56, 24.34], [1.54, -5.45, 24.34], [1.54, -10.02, 23.1], [3.66, -8.61, 21.82], [1.19, -7.21, 21.84], [-0.92, -8.62, 21.84], [1.55, -10.02, 20.57], [0.13, -7.91, 19.42], [2.94, -7.54, 19.34], [1.52, -5.45, 19.36], [1.55, -9.99, 18.01], [-4.07, -10.72, 29.23], [-1.26, -10.38, 29.12], [-2.66, -8.27, 29.12], [-2.67, -12.84, 28.28], [-0.56, -11.43, 26.8], [-3.03, -10.03, 26.8], [3.31, -5.8, 26.8], [-2.67, -12.84, 25.64], [-4.08, -10.73, 24.34], [-1.27, -10.37, 24.34], [-2.68, -8.26, 24.34], [-2.67, -12.84, 23.07], [-0.57, -11.44, 21.82], [-3.02, -10.03, 21.84], [3.31, -5.81, 21.83], [-2.67, -12.83, 20.49], [-4.08, -10.75, 19.38], [-1.26, -10.4, 19.34], [-2.67, -8.29, 19.36], [-2.64, -12.84, 17.88]], "largest_force_eV_per_A": 0.025}, "notes_on_the_results": {"warnings": ["The joined cell has rearranged, moving an atom of Al in Al by 2.1 Å, and another search could end elsewhere."]}, "run_times": ["structure search with the learned potential PET-MAD and D3 (158 atoms): 420 s on 16 vCPUs (AMD EPYC).", "r²SCAN+rVV10 relaxation of a slab in our DFT code, 5 runs (78 to 158 atoms): 27 to 297 s each on 16 vCPUs (AMD EPYC, Intel Xeon).", "r²SCAN+rVV10 single point of a slab in our DFT code, 5 runs (78 to 158 atoms): 26 to 750 s each on 16 vCPUs (AMD EPYC, Intel Xeon)."]}